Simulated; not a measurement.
{"formula": "KSn2", "space_group": "P6_3/mmc", "property": "orbital make-up of the electronic states", "method": {"name": "r²SCAN, with Löwdin's projections of the states", "program": "our DFT code", "known_error": "In our tests on 61 crystals, our DFT code and VASP agreed within 0.05 eV on a centre and 1 point on a share nine times in ten, but another choice of orbitals often changes a share by 10 to 60% of itself, and typically moves a centre by 0.1 eV, or by 0.3 for an early metal's d and 0.7 for a metal's p."}, "notes": ["Our DFT code projects the states on free atoms' orbitals, made orthogonal by Löwdin's method, and our own script averages over energy, so counts and shares are approximate.", "A shell's centre is the mean energy of the middle 80% of its filled states, over all its element's atoms, and its marks are the means around their 10% and 90% points. Its count includes its share of the bonds, so a formally empty shell has one too.", "Energies are from the Fermi level, and states are counted down to −17 eV. A shell may have gaps between its marks, so its centre is a mean and needn't be a level. Weight in a distant band can pull a mark far out, and the centre too.", "Densities of states are of both spins, and are converged to about 5%, except beside narrow peaks and in dips. Those at the Fermi level are averaged over about 0.1 eV, so beside a steep edge they take in its tail.", "The empty d shell of K isn't projected on, though those of Ca, Sr and Ba are. So the other atoms' figures take in part of that weight, and can read up to about a fifth higher than they would beside one of those three.", "The rest of the states lies in shells that aren't named, such as most elements' outer s, or in no orbital, as between the atoms. Most metals' empty p shells aren't projected on, so their neighbours' counts and shares take in part of that weight.", "These states are calculated without spin–orbit coupling, which would split Sn 5p.", "The remaining notes are on the crystal's structure and ground state.", "A real form can lie above another if it is made at high pressure or temperature. DFT can also misrank two forms, as r²SCAN puts rutile above anatase, and hcp Co above bcc."], "caution": "The crystal's structure or ground state is in some doubt; see the notes after the results.", "values": {"filled_shells": {"K 3p": {"electrons_per_atom": 6.0, "centre_eV": -15.08, "lower_mark_eV": -15.2, "upper_mark_eV": -15.0}, "Sn 5s": {"electrons_per_atom": 1.6, "centre_eV": -6.75, "lower_mark_eV": -9.6, "upper_mark_eV": -2.5}, "Sn 5p": {"electrons_per_atom": 2.7, "centre_eV": -2.48, "lower_mark_eV": -7.4, "upper_mark_eV": -0.5}}, "states_at_the_fermi_level_per_eV_per_atom": 0.39, "mean_states_per_eV_per_atom_in_ranges_from_the_fermi_level": {"−1.5 to 0 eV": 0.45, "−0.3 to 0 eV": 0.46, "0 to 0.3 eV": 0.42, "0 to 1.5 eV": 0.38}, "shares_at_the_fermi_level_percent": {"Sn 5p": 80, "Sn 5s": 14, "the rest": 7}, "states_at_the_fermi_level_per_eV_per_atom_of_its_element": {"Sn 5s": 0.08, "Sn 5p": 0.46}}, "structure": {"cell": {"a": 6.43, "c": 10.438}, "sites": [["K", "4f", "1/3", "2/3", 0.0655], ["Sn", "2a", 0, 0, 0], ["Sn", "6h", 0.8317, 0.6634, 0.25]], "relaxed_in": "r²SCAN", "starting_structure": "a calculated one from the Materials Project"}, "ground_state": {"method": "r²SCAN", "program": "our DFT code", "energy_above_hull_meV_per_atom": 49, "magnetic_order": "none"}, "notes_on_the_results": {"notes": ["Within 1.5 eV of the Fermi level the density of states, per eV and atom and averaged over about 0.1 eV, is highest (0.50) at the lower end of that range. Within 1.5 eV of the Fermi level it is lowest (0.30) at +0.65 eV.", "The remaining notes are on the crystal's structure and ground state.", "Another structure of this formula, one from our own calculations in space group C2/m, lies 35 meV per atom below the crystal."]}, "run_times": {"this_property": ["Our DFT code, r²SCAN single point with density of states (12 atoms, 196 k-points, 1,008-point k-mesh for the density of states): 20 s on 16 vCPUs (AMD EPYC)."]}}